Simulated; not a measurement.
{"material": "amorphous Si₈₆N₁₄ at 2.564 g/cm³", "nominal_atomic_percent": {"N": 14.0, "Si": 86.0}, "how_its_cells_were_made": "Learned potentials (NEPs) cooled 6 melts of about 100 atoms (starting temperature 2700 to 3100 K) at 4.7 to 78 K/ps, at the stated density. Of several coolings of each, the amorphous one of lowest energy was annealed by the learned potential PET-MAD. The amorphous ones were 6 from NEP89. VASP, in r²SCAN+rVV10 without spin, then relaxed each glass's atoms at 0 K. Springs hindered gas molecules from forming while it was hot. The density is an input. So fast a quench leaves far more dangling bonds than a real film has, and the composition may really crystallise or unmix.", "cell": "Number 5 of 6. One cell's values scatter about the glass's.", "atoms_in_the_cell": {"N": 14, "Si": 86}, "structure": {"method": "A learned potential's quench, last relaxed in r²SCAN+rVV10 by our DFT code.", "cubic_cell_side_angstrom": 11.914, "positions_angstrom": {"N": [[0.81, 9.75, 3.33], [6.31, 3.14, 7.81], [2.82, 2.05, 1.73], [7.41, 6.34, 6.99], [2.33, 4.63, 0.59], [1.2, 11.65, 1.75], [5.91, 5.37, 4.79], [3.47, 11.68, 0.29], [3.06, 7.26, 1.48], [1.95, 7.14, 10.89], [10.07, 11.88, 0.37], [9.76, 9.2, 11.74], [0.46, 3.38, 2.59], [7.8, 3.7, 5.61]], "Si": [[6.18, 5.84, 1.25], [10.79, 3.03, 1.89], [9.67, 8.07, 8.7], [8.77, 9.47, 10.32], [8.52, 11.74, 9.46], [2.77, 3.62, 7.57], [2.08, 3.59, 2.01], [0.92, 9.89, 1.57], [9.53, 6.0, 4.58], [6.84, 2.0, 1.07], [3.08, 5.93, 7.91], [11.3, 11.34, 6.17], [3.06, 8.99, 1.07], [8.19, 6.97, 1.71], [3.42, 4.08, 11.21], [4.38, 10.88, 1.66], [4.63, 0.52, 7.28], [7.54, 0.39, 6.28], [0.55, 9.36, 6.51], [3.61, 9.5, 8.89], [8.69, 6.06, 8.2], [6.53, 11.48, 8.21], [0.93, 1.56, 10.93], [9.91, 2.58, 7.98], [7.47, 5.4, 5.55], [11.9, 8.43, 8.57], [7.57, 5.3, 10.03], [10.47, 11.79, 4.02], [3.81, 11.02, 5.65], [1.8, 3.31, 9.73], [6.58, 8.93, 10.75], [8.0, 3.19, 3.95], [1.49, 2.43, 5.97], [5.11, 10.33, 3.9], [9.29, 11.24, 7.24], [4.98, 3.87, 4.71], [11.86, 1.3, 7.33], [3.78, 1.16, 2.91], [4.86, 2.79, 6.87], [8.22, 8.75, 3.22], [6.27, 10.86, 0.11], [0.3, 8.47, 4.36], [10.02, 2.08, 3.87], [1.47, 6.4, 4.78], [8.85, 4.08, 11.4], [1.9, 6.34, 0.53], [1.02, 0.18, 9.11], [2.16, 0.75, 0.76], [4.59, 0.28, 10.96], [2.43, 8.86, 10.78], [6.73, 0.01, 4.19], [9.88, 7.54, 0.25], [10.7, 5.47, 11.36], [10.72, 1.56, 11.86], [5.88, 9.25, 8.56], [0.76, 11.53, 3.43], [2.81, 9.3, 6.76], [8.51, 11.04, 2.99], [6.98, 8.07, 6.87], [9.83, 5.25, 2.39], [2.41, 0.68, 4.75], [4.19, 6.34, 2.42], [5.94, 2.04, 3.26], [8.32, 0.01, 0.88], [7.76, 2.6, 6.95], [0.46, 10.12, 10.13], [3.3, 7.19, 6.0], [6.0, 3.75, 9.4], [5.25, 2.5, 11.25], [3.01, 4.78, 3.71], [11.48, 5.21, 5.57], [7.72, 4.08, 1.54], [6.42, 8.63, 4.69], [9.03, 9.03, 6.73], [0.05, 3.3, 4.35], [9.25, 2.07, 10.15], [10.61, 4.76, 7.7], [10.99, 10.38, 0.12], [3.33, 11.82, 9.03], [0.08, 4.9, 9.54], [11.62, 6.52, 1.45], [9.92, 8.27, 4.67], [4.48, 5.54, 9.74], [5.04, 6.87, 4.46], [1.37, 6.72, 9.28], [6.03, 6.71, 11.02]]}}, "density": {"method": "It's an input.", "g_per_cm3": 2.56}, "pressure": {"method": "The static pressure at that density, in r²SCAN+rVV10 by our DFT code.", "known_error": "It was within 1.5 GPa of VASP's in 19 films. It depends on the quench, and isn't a prediction of a deposited film's stress.", "gpa": 3.7}, "thermal_conductivity": {"method": "Calculated by the harmonic theory of Allen and Feldman, in r²SCAN+rVV10 without spin, by our plane-wave PAW DFT code. That relaxed the cell's atoms again at its volume, to 0.003 eV/Å, and found its force constants by perturbation theory, at 500 eV and the k-point (¼, ¼, ¼). They were interpolated to 4×4×4 wavevectors. The long-ranged forces of the Born charges are left out in this cell, where the filled and empty levels at that k-point, which may be a defect's, lie within 0.5 eV, and the levels there are smeared by 0.05 eV. A mode's diffusivity sums its couplings to the others by the heat flux, and we gave that sum's delta function a Gaussian's standard deviation of 1.2 meV, which is four spacings of the lower half of the modes. The modes have Bose–Einstein statistics, and the structure is frozen at every temperature. Anharmonicity, the long free paths of sound waves, any electrons' heat and a film's interfaces are left out.", "known_error": "It failed its check, and can read far too low. For 17 films of silicon nitride, silicon and carbon at room temperature, it gave a median 0.7 of the measured value, and 0.4 to 1.0 for eight in ten. It told them apart no better than one constant does. Hydrogenated silicon came out at a third of the measured value, and a bulk diamond-like carbon at under a tenth. Three carbon films read 0.8 to 1.5 at room temperature, and 0.4 to 0.9 at 100 K.", "cautions": ["Some of these results are doubtful; see the notes after them."], "at_300_k_w_per_m_k": 0.855, "along_x_y_and_z_at_300_k_w_per_m_k": [0.865, 0.861, 0.839], "by_temperature_w_per_m_k": {"100 K": 0.486, "150 K": 0.655, "200 K": 0.755, "250 K": 0.816, "300 K": 0.855, "400 K": 0.898, "500 K": 0.921, "600 K": 0.933}, "notes_on_the_results": {"cautions": ["In this cell, halving or doubling the Gaussian changes the value at 300 K by 12%.", "In this cell, halving or doubling the Gaussian changes the value at 100 K by 19%."]}}, "run_times": ["r²SCAN+rVV10 relaxation, perturbation theory and Allen–Feldman sums in our DFT code (100 atoms): 594 s on 16 vCPUs (AMD EPYC)."]}